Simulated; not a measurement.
{"formula": "Mg2TaN3", "space_group": "C2/m", "property": "surface energy and band edges", "of": {"face": "(1 1 1)", "termination": "MgTaN2, with N at 0.87 Å beneath it as cut"}, "method": {"name": "r²SCAN on a slab, with HSE06 for the band edges that are marked so", "program": "dft", "known_error": "In our tests on ten faces, ionisation energies were on average 0.4 eV off in HSE06 and 0.8 in r²SCAN, and up to 1.1 and 1.7 too low (MgO), and seven faces' affinities 0.3 and 0.4 eV off on average, and up to 0.9 and 1.2; the surface energy is untested."}, "notes": ["The cut breaks 18.8 Mg–N (2.19 to 2.26 Å) and 9.4 Ta–N (2.09 to 2.12 Å) bonds per nm², for the two new faces together.", "The slab is bare and stoichiometric. A learned potential (PET-OMat) chose its cut and starting positions, from which r²SCAN relaxed it, with its middle held. A reconstruction may have been missed.", "The values leave out spin–orbit coupling.", "The remaining notes are on the crystal's structure and ground state.", "The gap in r²SCAN is typically 20 to 30% too narrow, by our tests."], "caution": "Some of these results are doubtful; see the notes after them.", "values": {"surface_energy_J_per_m2": 1.83, "ionisation_energy_eV": 4.28, "electron_affinity_eV": 2.73, "ionisation_energy_hse06_eV": 4.66, "electron_affinity_hse06_eV": 2.51, "gap_at_face_eV": 1.54, "tensile_surface_stress_averaged_over_directions_N_per_m": 1.0, "outer_atoms_move_out_from_slab_middle_A": {"N": 0.07, "Ta": -0.2, "Mg": -0.04}}, "structure": {"cell": {"a": 5.35, "b": 9.251, "c": 5.351, "beta": 109.64}, "sites": [["Mg", "2a", 0, 0, 0], ["Mg", "2d", 0, 0.5, 0.5], ["Mg", "4g", 0, 0.3372, 0], ["Ta", "4h", 0, 0.168, 0.5], ["N", "4i", 0.2308, 0, 0.7377], ["N", "8j", 0.2479, 0.1743, 0.2672]], "relaxed_in": "r²SCAN", "starting_structure": "a guess, made by putting other elements into another crystal's structure, and relaxing or resizing it with learned potentials", "slab": {"atoms": 72, "thickness_A": 17.5, "surface_cell": {"a": 5.34, "b": 8.17, "gamma": 77.5}}}, "ground_state": {"method": "r²SCAN", "program": "dft", "energy_above_hull_meV_per_atom": 0, "magnetic_order": "none"}, "notes_on_the_results": {"notes": ["The surface stress isn't converged with thickness: a thinner slab gives 0.7 N/m."]}, "run_times": {"this_property": ["The learned potential PET-OMat, first guess at the structure, which DFT may not use (12 atoms): 10 s on 4 vCPUs (AMD EPYC).", "The learned potential PET-OMat, screening and relaxations of candidate slabs, 3 runs (at most 128 atoms): from 58 s (1 face) to 8.7 min (17 faces) on 16 vCPUs (AMD EPYC), summing to 11 min.", "r²SCAN relaxation in a fixed cell, 6 runs (6 k-points, cell with vacuum): from 11 s (48 atoms, 5 steps) to 49 s (96 atoms, 8 steps) on 16 vCPUs (AMD EPYC), summing to 2.5 min.", "r²SCAN single point, 8 runs (cell with vacuum): from 11 s (48 atoms, 6 k-points) to 38 s (96 atoms, 12 k-points) on 16 vCPUs (AMD EPYC), summing to 2.7 min.", "r²SCAN single point, 4 runs: from 8 s (12 atoms, 132 k-points) to 36 s (60 atoms, 4 k-points, cell with vacuum) on 4 vCPUs (AMD EPYC), summing to 61 s.", "r²SCAN single point with band energies, 3 runs (cell with vacuum): from 55 s (96 atoms, 12 k-points, bands at 14 k-points) to 62 s (96 atoms, 9 k-points, bands at 20 k-points) on 16 vCPUs (AMD EPYC), summing to 2.9 min.", "r²SCAN single point with band energies, 2 runs (12 atoms, bands at 1 k-point): 5 s (63 k-points) and 6 s (84 k-points) on 4 vCPUs (AMD EPYC).", "HSE06 single point with band energies (12 atoms, 84 k-points, bands at 2 k-points): 18 s on 16 vCPUs (AMD EPYC).", "HSE06 single point, 3 runs (cell with vacuum): from 6.5 min (48 atoms, 6 k-points) to 14 min (60 atoms, 4 k-points) on 16 vCPUs (AMD EPYC), summing to 33 min.", "Together these used 14 vCPU-hours.", "These runs were for 3 cuts of its faces together."]}}